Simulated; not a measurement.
{"formula": "OsS2", "space_group": "Pa-3", "property": "the gap's shift by zero-point motion and by warming, and its slope", "method": {"name": "the gap with temperature, starting from the crystal as relaxed in r²SCAN", "program": "VASP 6.6.1; our DFT code; the learned potential PET-OMAD; the learned potential PET-MAD", "settings": {"functional": "r2SCAN"}, "run_in": "r²SCAN", "in_general": "Second-order perturbation theory (Allen, Heine and Cardona, non-adiabatic) shifts the ground state's band edges by PBEsol's or r²SCAN's harmonic phonons, corrected for long polar waves. Thermal expansion comes from a learned potential, which relaxes the crystal itself, and its effect from the ground state's method. Anharmonicity, spin–orbit coupling and excitons are omitted. PBE's zero-point shifts mostly lie within 25% of measured ones (Miglio and others, 2020), and slopes are usually too gentle. A run that names no functional takes r²SCAN where the tool allows that for the crystal, and otherwise PBEsol. In our tests on 15 crystals, r²SCAN's zero-point shifts were 40% over measured ones at the median. PBEsol's shifts are ABINIT's or Quantum ESPRESSO 7.5's, with our own pseudopotentials. r²SCAN's are VASP's, from displaced supercells. Our scripts join the sums and work out α, the expansion, supercells' force constants and, outside ABINIT, the longest waves."}, "values": {"zero-point_shift_of_the_gap_with_r²SCAN's_phonons_in_meV": null, "shift_of_the_gap_at_300_K_from_the_static_crystal's_with_r²SCAN's_phonons_in_meV": null, "change_of_the_gap_with_temperature_near_300_K_with_r²SCAN's_phonons_in_meV/K": null, "change_of_the_gap_with_temperature_near_300_K_at_a_fixed_lattice_with_r²SCAN's_phonons_in_meV/K": null, "zero-point_shift_of_the_gap_at_a_fixed_lattice_with_r²SCAN's_phonons_in_meV": null, "shift_of_the_gap_at_300_K_at_a_fixed_lattice_with_r²SCAN's_phonons_in_meV": null, "band_gap_at_300_K_with_r²SCAN's_phonons_in_eV": null, "Fröhlich_coupling_α_of_the_more_strongly_coupled_carrier_with_r²SCAN's_phonons": null}, "structure": {"cell": {"a": 5.638}, "sites": [["Os", "4a", 0, 0, 0], ["S", "8c", 0.385, 0.385, 0.385]], "relaxed_in": "r²SCAN", "starting_structure": "a measured one from the Crystallography Open Database"}, "notes_on_the_results": {"notes": ["The gap with temperature, by the non-adiabatic theory of Allen, Heine and Cardona in VASP, with r²SCAN's electrons and harmonic phonons in the ground state's own cell: not settled. In r²SCAN its gap is only 0.18 eV, which is under the 0.2 eV from which this project trusts the theory. What was calculated follows, but may be far off, and counts as no value. Between the ground state's band edges this calculation has a gap of 0.18 eV.", "At a fixed lattice, zero-point motion moves the valence edge (at a point near k = (0.45, 0, 0)) by +43 meV and the conduction edge (at Γ) by +9, and so the gap by −34. At 300 K these are +68, +36 and −31 meV.", "For comparison, the long-range field of polar phonons alone would bind a hole by 13 meV (α = 0.29, with ⟨√m⟩² = 1.1 electron masses), and an electron by 6 meV (α = 0.14, with ⟨√m⟩² = 0.26 electron masses). That is Fröhlich's αħω, with ε∞ = 14.6, ε₀ = 19.0 and a mean polar phonon of 47 meV. The Born charges and ε∞ are by perturbation theory in our DFT code, with r²SCAN.", "The phonons' mean energy is 37 meV. The atoms' root mean square displacements along one axis at 0 and 300 K are, in pm: S 3.9 and 5.3; Os 2.4 and 4.4.", "The thermal expansion is by the quasi-harmonic approximation to first order, in the learned potential PET-OMAD, on a structure that the potential relaxed and DFT didn't. Put on the ground state's own cell, it changes the volume by +0.50% at 0 K and +0.85% at 300 K. In r²SCAN that moves the gap by −4 and −6 meV, with a slope of −0.015 meV/K near 300 K. A second learned potential, PET-MAD, gives its own expansion, likewise of a structure that it relaxed, by which the gap in r²SCAN moves by −7 and −11 meV, with a slope of −0.027 meV/K. Such potentials' expansions are typically 10 to 20% off measurement.", "In all, the gap lies −37 meV from the static crystal's at 0 K, and −37 meV at 300 K. Near 300 K it changes by −0.038 meV/K: −0.024 by vibrations and −0.015 by expansion. With r²SCAN's static gap of 0.15 eV, that leaves 0.11 eV at 300 K. None of these shifts is settled.", "The phonons were calculated in one supercell, of 48 atoms and with one wave vector for its electrons, and interpolated to a mesh of 14×14×14, with a correction for longer polar waves. Halving that mesh moves the shifts at 0 and 300 K by 4 and 2 meV, and the slope by 0.01 meV/K. The gap is narrower than any on which the supercell's one wave vector has been tested, so that may screen the vibrations wrongly. Spin–orbit coupling is left out, which with Os can change an edge and its shift."], "on_the_method": {"caveats": ["A second learned potential, PET-MAD, gives its own expansion, likewise of a structure that it relaxed, by which the gap in r²SCAN moves by −7 and −11 meV, with a slope of −0.027 meV/K. Such potentials' expansions are typically 10 to 20% off measurement."]}}, "run_times": {"this_calculation": ["Our DFT code, r²SCAN DFPT permittivity and Born charges with their ground state (12 atoms, 250 k-points, 360-point k-mesh for the field's response in a reduced basis): 2.8 min on 16 vCPUs (AMD EPYC).", "The learned potential PET-OMAD, relaxation, and quasi-harmonic phonons in supercells (12-atom unit cell): 69 s on 4 vCPUs (AMD EPYC).", "Our DFT code, r²SCAN single point, 7 runs (12 atoms, 250 k-points): 4 to 5 s each on 4 vCPUs (AMD EPYC), summing to 33 s.", "Our DFT code, r²SCAN single point with band energies, 8 runs (12 atoms, 128 k-points): from 4 s (bands at 1 k-point) to 10 s (bands at 60 k-points) on 4 vCPUs (AMD EPYC), summing to 71 s.", "The learned potential PET-MAD, relaxation, and quasi-harmonic phonons in supercells (12-atom unit cell): 71 s on 4 vCPUs (AMD EPYC)."]}}